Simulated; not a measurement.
{"formula": "AgAl2Te3Br", "space_group": "Cm", "property": "relaxed structure and formation energy", "method": {"name": "r²SCAN+rVV10", "program": "dft"}, "notes": ["A learned potential took the relaxation's first steps, and DFT finished it. No distortion of lower symmetry was looked for, except any that an order of spins or orbitals brings, so the crystal may be unstable against one.", "The values with spin–orbit coupling rest on a further run, with no atom moved. All the others leave it out.", "The hull is built from a list of measured and predicted phases of these elements, in the same method. Most of those were relaxed by a learned potential and then loosely by DFT, which in a few left the potential's cell as it was.", "In our tests the cohesive energies of 22 transition metals missed by 0.4 eV per atom on average, and a compound carries its elements' errors in proportion.", "A label such as Al1 counts that element's sites, in the structure's order.", "Our list of phases has no other structure of this formula, so none was compared.", "r²SCAN+rVV10 puts Cu's and Ag's filled d levels too high, so such a compound's gap is typically 0.6 to 1.1 eV too narrow, and can close."], "values": {"formation_energy_eV_per_atom": -0.557, "energy_above_hull_meV_per_atom": 43, "cohesive_energy_eV_per_atom": 3.36, "band_gap_eV": 1.68, "gap_is_direct": false, "least_direct_gap_eV": 1.7, "density_g_per_cm3": 4.63, "volume_Å3_per_atom": 32.02, "magnetic_order": "none", "formation_energy_with_spin_orbit_eV_per_atom": -0.548, "band_gap_with_spin_orbit_eV": 1.63, "least_direct_gap_with_spin_orbit_eV": 1.65, "dimensions_of_bonding": 3, "is_polar": true, "nearest_neighbours_Å": {"Al–Br": 2.32, "Al–Te": 2.6, "Ag–Te": 2.7}, "neighbours": {"Ag": "3 Te (1 at 2.70 and 2 at 2.77 Å) and 1 Br at 2.80 Å [AgTe₃Br tetrahedron, angles 98 to 124°]", "Al1": "1 Br at 2.32 Å and 3 Te (1 at 2.60 and 2 at 2.66 Å) [AlBrTe₃ tetrahedron, angles 104 to 116°]", "Al2": "4 Te (3 at 2.61 and 1 at 2.66 Å) [AlTe₄ tetrahedron]", "Te1": "2 Al at 2.60 and 2.61 Å and 2 Ag at 2.77 Å", "Te2": "3 Al at 2.66 Å", "Te3": "2 Al at 2.61 Å and 1 Ag at 2.70 Å", "Br": "1 Al at 2.32 Å and 1 Ag at 2.80 Å (Al–Br–Ag 115°)"}, "lowest_mixture_of_other_formulas": [{"formula": "AgAlTe2", "space_group": "I-42d", "share_of_atoms": 0.571, "formation_energy_eV_per_atom": -0.398, "structure_is_from": "the Materials Project"}, {"formula": "AlTeBr", "space_group": "Pnnm", "share_of_atoms": 0.429, "formation_energy_eV_per_atom": -0.87, "structure_is_from": "Alexandria"}], "energy_above_that_mixture_meV_per_atom": 43}, "structure": {"cell": {"a": 13.928, "b": 4.198, "c": 7.785, "beta": 100.01}, "sites": [["Ag", "2a", 0, 0, 0], ["Al", "2a", 0.2434, 0, 0.7239], ["Al", "2a", 0.4888, 0, 0.4761], ["Te", "2a", 0.4329, 0, 0.779], ["Te", "2a", 0.6824, 0, 0.5236], ["Te", "2a", 0.9216, 0, 0.294], ["Br", "2a", 0.2007, 0, 0.9993]], "relaxed_in": "r²SCAN+rVV10", "before_relaxation": {"source": "a calculated one, made by putting other elements into a structure from the Materials Project or the Crystallography Open Database and relaxing it with the learned potential PET-OMat", "space_group": "Cm", "cell": {"a": 14.221, "b": 4.274, "c": 7.976, "beta": 98.42}, "sites": [["Ag", "2a", 0, 0, 0], ["Al", "2a", 0.2533, 0, 0.728], ["Al", "2a", 0.5051, 0, 0.4885], ["Te", "2a", 0.4409, 0, 0.7844], ["Te", "2a", 0.696, 0, 0.5334], ["Te", "2a", 0.941, 0, 0.3116], ["Br", "2a", 0.205, 0, 0.9948]]}}, "notes_on_the_results": {"notes": ["Through its 3 Te and 1 Br, Ag shares corners with 2 Ag (Ag–Te–Ag 98°) and 7 Al. Through its 3 Te and 1 Br, Al1 shares corners with 3 Ag and 5 Al (Al–Te–Al 104 to 108°). Through its 4 Te, Al2 shares corners with 4 Ag and 5 Al (Al–Te–Al 107 to 108°).", "The formation energy is relative to fcc Ag, fcc Al, trigonal Te and solid Br₂.", "No moments survive from a start with parallel spins.", "The band gap is indirect, from the zone-boundary point k = (1, 0, 0) to Γ. The least direct gap lies at the zone-boundary point k = (1, 0, 0). Here k is in the reciprocal axes of the conventional cell."], "on_the_method": {"known_error": "On compounds with a large volume per atom in our tests, it missed measured formation enthalpies by 0.06 eV per atom and volumes by 1.7% on average. Its competing phases and elements may have used any of our builds. Put on one zero, their energies agreed within 0.13 meV per atom in nine of ten, but about one magnetic run in fifty ended in another state."}}, "run_times": {"relaxation_and_ground_state": ["r²SCAN+rVV10 single point, 3 runs (7 atoms): from 10 s (30 k-points) to 28 s (200 k-points) on 4 vCPUs (Intel Xeon), summing to 58 s.", "r²SCAN+rVV10 relaxation (7 atoms, 48 k-points, 6 steps): 21 s on 4 vCPUs (Intel Xeon).", "r²SCAN+rVV10 single point with band energies (7 atoms, 48 k-points, bands at 97 k-points): 13 s on 16 vCPUs (Intel Xeon).", "r²SCAN+rVV10 single point with band energies, 2 runs (7 atoms, 48 k-points): 15 s (bands at 21 k-points) and 17 s (bands at 11 k-points) on 4 vCPUs (Intel Xeon).", "r²SCAN+rVV10+SOC single point with band energies (7 atoms, 30 k-points, bands at 8 k-points): 12 s on 16 vCPUs (Intel Xeon).", "Together these used 14 vCPU-minutes."]}}